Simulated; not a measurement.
{"series": "one dangling bond's passivants (at H113, a dangling bond on Si, backed by three O) in a stack of SiO₂ on Si(001) (model 3), by the passivant", "what_changes": "the passivant", "about": "These values are gathered from the members' own records, and the series may have further members that aren't given here. A pair of members is compared in the methods that have both. The methods disagree on it if two put it in opposite orders, each by more than any stated margin, and it's otherwise too close to tell if one is within that margin. Signs are counted likewise. A percentage is null where the mean size is within the margin. Agreement between methods doesn't show that they're right.", "quantities": [{"quantity": "the binding energy against the free atoms or radicals, in eV, with the Fermi level at mid-gap in Si", "methods_and_checks": ["Plane-wave PAW DFT, with waves that fade out about a cutoff of 510 eV and end at 561, the one k-point (¼, ¼, ¼) and 0.01 eV of Gaussian smearing. The meta-GGA r²SCAN and the screened hybrid HSE06 each relaxed all the atoms, at a fixed lattice. The learned potential PET-MAD proposed the forms. Each defect is in its lowest held charge, and a group such as OH is whole unless a note says otherwise. A layer's band edges are calculated apart, in the same functional on a k-mesh, and lined up by the potential at its inner atoms. They are the bulk material's, and lack a thin layer's confinement, though a monolayer's are those of the lone sheet. A crystal's have r²SCAN's shift from spin–orbit coupling, which nothing else has, and a glass's lie in the tails of its bands. Against 10 measured activation energies of H₂'s reaction with dangling bonds and of the H's loss, with zero-point terms, HSE06 was 0.35 eV off on average (16% of their size). That missed our marks, but beat predicting no change between like cases. The others' mean misses were: HISS 0.36 eV (17%), r²SCAN 0.39 eV (18%). At the Si and Ge of a channel, its barriers counted from H₂ in the gas were on average 0.33 eV too low (21%), and its energies to free an H atom 0.48 eV too high (18%). Some of the measured barriers count from H₂ dissolved in the oxide, which could move that first error by 0.1 eV (6%) either way. Those are all in Si, SiGe, SiC or SiO₂, and no other material's, passivant's or step's energy was checked. r²SCAN's anharmonic X–H stretches were on average 2.6% from 12 measured ones, some of them on free surfaces. That failed our check, as it did no better between like cases than predicting no change. Against 10 measured levels of dangling bonds at Si and SiC under SiO₂, HSE06 was 0.58 eV off on average (28% of the gap). That failed our check, as it did no better between like cases than predicting no change. On Si its +1/0 levels were on average 0.31 eV too low (28%), and its 0/−1 levels 0.13 eV too high (12%). On SiC those of a C adatom over a second-layer C, which may not be the measured centre, were 2.01 eV too high (62%). Against 46 measured levels of main-group defects in bulk crystals, placed in the middle of such stacks' channels, HSE06 gave a value for 43, and was 0.13 eV off on average (7% of the gap). That missed our marks, but beat predicting no change between like cases. Against 24 measured levels of transition metals placed likewise, HSE06 was 0.18 eV off on average (13% of the gap). That passed our check. Against 9 measured levels in insulators, which are less surely assigned, HSE06 gave a value for 7, and was 0.54 eV off on average (8% of the insulator's calculated gap), mostly too low. That missed our marks, but beat predicting no change between like cases. Against 36 measured valence offsets at insulators, HSE06 was 0.73 eV off on average (36% of their size), mostly too low. That missed our marks, but beat predicting no change between like cases. HSE06's isotropic hyperfine couplings were a median of 22% from 9 measured ones. That missed our marks, but beat predicting no change between like cases. For SiO₂ on Si(001) (model 3), the HSE06 barrier for holes from Si into amorphous SiO₂, as a mean over its interfaces, is 0.69 eV (15%) under the median of 4 laboratories' measurements. For SiO₂ on Si(001) (model 3), the HSE06 barrier for electrons from the valence edge of Si into amorphous SiO₂, as a mean over its interfaces, is 0.55 eV (13%) under the median of 2 laboratories' measurements. On SiO₂ on Si(001) (model 3): The disorder of so small a cell leaves a built-in field of about 0.5 V/nm in the film, in HSE06, which shifts its levels with depth."], "members": [{"member": "F", "note": "The stack was built round an H atom at this site, so a larger passivant may have less room than one that was there as the insulator grew. Bare: In r²SCAN the search found a lower electronic state for charge −1, whose energy is given without a relaxation of its own. Bare: In charge 0 the atoms ended in different forms in HSE06 and r²SCAN, so part of their difference is one of structure.", "HSE06": 6.94, "HISS": 7.09, "r²SCAN": 7.04}, {"member": "H", "note": "Bare: In r²SCAN the search found a lower electronic state for charge −1, whose energy is given without a relaxation of its own. Bare: In charge 0 the atoms ended in different forms in HSE06 and r²SCAN, so part of their difference is one of structure.", "HSE06": 4.23, "HISS": 4.3, "r²SCAN": 4.21}], "agreement": {"margin": 0.05, "all methods": {"on_each_member's_sign": {"agree": 2, "disagree": 0}, "on_each_pair's_order": {"agree": 1, "disagree": 0}}, "HISS against HSE06": {"on_each_member's_sign": {"agree": 2, "disagree": 0}, "on_each_pair's_order": {"agree": 1, "disagree": 0}, "mean_difference": 0.11, "mean_absolute_difference_as_percent_of_the_mean_size": 2.0, "mean_absolute_difference_in_changes_between_members_as_percent_of_their_mean_size": 3.0}, "r²SCAN against HSE06": {"on_each_member's_sign": {"agree": 2, "disagree": 0}, "on_each_pair's_order": {"agree": 1, "disagree": 0}, "mean_difference": 0.04, "mean_absolute_difference_as_percent_of_the_mean_size": 1.1, "mean_absolute_difference_in_changes_between_members_as_percent_of_their_mean_size": 4.4}}}, {"quantity": "the energy that passivation takes up, in eV, with atoms exchanged with their elements and the Fermi level at mid-gap in Si", "methods_and_checks": ["Plane-wave PAW DFT, with waves that fade out about a cutoff of 510 eV and end at 561, the one k-point (¼, ¼, ¼) and 0.01 eV of Gaussian smearing. The meta-GGA r²SCAN and the screened hybrid HSE06 each relaxed all the atoms, at a fixed lattice. The learned potential PET-MAD proposed the forms. Each defect is in its lowest held charge, and a group such as OH is whole unless a note says otherwise. A layer's band edges are calculated apart, in the same functional on a k-mesh, and lined up by the potential at its inner atoms. They are the bulk material's, and lack a thin layer's confinement, though a monolayer's are those of the lone sheet. A crystal's have r²SCAN's shift from spin–orbit coupling, which nothing else has, and a glass's lie in the tails of its bands. Against 10 measured activation energies of H₂'s reaction with dangling bonds and of the H's loss, with zero-point terms, HSE06 was 0.35 eV off on average (16% of their size). That missed our marks, but beat predicting no change between like cases. The others' mean misses were: HISS 0.36 eV (17%), r²SCAN 0.39 eV (18%). At the Si and Ge of a channel, its barriers counted from H₂ in the gas were on average 0.33 eV too low (21%), and its energies to free an H atom 0.48 eV too high (18%). Some of the measured barriers count from H₂ dissolved in the oxide, which could move that first error by 0.1 eV (6%) either way. Those are all in Si, SiGe, SiC or SiO₂, and no other material's, passivant's or step's energy was checked. r²SCAN's anharmonic X–H stretches were on average 2.6% from 12 measured ones, some of them on free surfaces. That failed our check, as it did no better between like cases than predicting no change. Against 10 measured levels of dangling bonds at Si and SiC under SiO₂, HSE06 was 0.58 eV off on average (28% of the gap). That failed our check, as it did no better between like cases than predicting no change. On Si its +1/0 levels were on average 0.31 eV too low (28%), and its 0/−1 levels 0.13 eV too high (12%). On SiC those of a C adatom over a second-layer C, which may not be the measured centre, were 2.01 eV too high (62%). Against 46 measured levels of main-group defects in bulk crystals, placed in the middle of such stacks' channels, HSE06 gave a value for 43, and was 0.13 eV off on average (7% of the gap). That missed our marks, but beat predicting no change between like cases. Against 24 measured levels of transition metals placed likewise, HSE06 was 0.18 eV off on average (13% of the gap). That passed our check. Against 9 measured levels in insulators, which are less surely assigned, HSE06 gave a value for 7, and was 0.54 eV off on average (8% of the insulator's calculated gap), mostly too low. That missed our marks, but beat predicting no change between like cases. Against 36 measured valence offsets at insulators, HSE06 was 0.73 eV off on average (36% of their size), mostly too low. That missed our marks, but beat predicting no change between like cases. HSE06's isotropic hyperfine couplings were a median of 22% from 9 measured ones. That missed our marks, but beat predicting no change between like cases. For SiO₂ on Si(001) (model 3), the HSE06 barrier for holes from Si into amorphous SiO₂, as a mean over its interfaces, is 0.69 eV (15%) under the median of 4 laboratories' measurements. For SiO₂ on Si(001) (model 3), the HSE06 barrier for electrons from the valence edge of Si into amorphous SiO₂, as a mean over its interfaces, is 0.55 eV (13%) under the median of 2 laboratories' measurements. On SiO₂ on Si(001) (model 3): The disorder of so small a cell leaves a built-in field of about 0.5 V/nm in the film, in HSE06, which shifts its levels with depth."], "members": [{"member": "F", "note": "The stack was built round an H atom at this site, so a larger passivant may have less room than one that was there as the insulator grew. Bare: In r²SCAN the search found a lower electronic state for charge −1, whose energy is given without a relaxation of its own. Bare: In charge 0 the atoms ended in different forms in HSE06 and r²SCAN, so part of their difference is one of structure.", "HSE06": -6.16, "HISS": -6.44, "r²SCAN": -6.18}, {"member": "H", "note": "Bare: In r²SCAN the search found a lower electronic state for charge −1, whose energy is given without a relaxation of its own. Bare: In charge 0 the atoms ended in different forms in HSE06 and r²SCAN, so part of their difference is one of structure.", "HSE06": -1.97, "HISS": -2.04, "r²SCAN": -1.88}], "agreement": {"margin": 0.05, "all methods": {"on_each_member's_sign": {"agree": 2, "disagree": 0}, "on_each_pair's_order": {"agree": 1, "disagree": 0}}, "HISS against HSE06": {"on_each_member's_sign": {"agree": 2, "disagree": 0}, "on_each_pair's_order": {"agree": 1, "disagree": 0}, "mean_difference": -0.175, "mean_absolute_difference_as_percent_of_the_mean_size": 4.3, "mean_absolute_difference_in_changes_between_members_as_percent_of_their_mean_size": 5.0}, "r²SCAN against HSE06": {"on_each_member's_sign": {"agree": 2, "disagree": 0}, "on_each_pair's_order": {"agree": 1, "disagree": 0}, "mean_difference": 0.035, "mean_absolute_difference_as_percent_of_the_mean_size": 1.4, "mean_absolute_difference_in_changes_between_members_as_percent_of_their_mean_size": 2.6}}}]}